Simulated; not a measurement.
{"title": "On FeCl₂(10-14), one Fe atom takes 1 H in exchange for the surface's halide", "sort": "ligand exchange", "process": "A model of a step in thermal atomic layer etching. Materials and reagents are varied systematically, so this pair needn't be a known or workable etch.", "surface": "FeCl₂(10-14). The reacting atom is one of the top Fe atoms, chosen for its low coordination. It starts with 5 Cl as neighbours, of which no Cl is terminal.", "notation": "Each energy is that of its equation's right side less the left, so it's negative where energy is released. What isn't in square brackets is a gas.", "series": [{"series": "On chlorides, heavier halides and chlorinated surfaces, a metal atom takes 1 H in exchange for the surface's halide", "what_changes": "the surface", "here": "FeCl₂(10-14)"}, {"series": "On the (10-14) face of a dichloride of the CdCl₂ type, a metal atom takes 1 H in exchange for the surface's halide", "what_changes": "the compound", "here": "FeCl₂"}, {"series": "On FeCl₂(10-14), one Fe atom takes 1 of an anionic ligand in exchange for the surface's halide", "what_changes": "the ligand", "here": "H"}, {"series": "On FeCl₂(10-14), one Fe atom takes one H after another", "what_changes": "their number", "here": 1}], "method": {"slab": "The slab was cut from the crystal, at r²SCAN+rVV10's lattice, as a stoichiometric and nonpolar one whose ending the learned potential PET-MAD chose. Both its sides were relaxed in r²SCAN+rVV10 before its lowest atoms were held. Its ions start in high spin, all parallel. The searches for lower electronic states keep that order, and no Hubbard U is used. For this record DFT relaxed all but the 18 held atoms of the slab's 72 (Fe₂₄Cl₄₈), in a periodic cell of 12.71 by 12.71 Å at 68° (1.50 nm²) that is 27.5 Å high.", "dft": "Plane-wave PAW DFT in our DFT code, with a cutoff of 570 eV (around which the plane waves fade out), the Γ point alone, Gaussian smearing of 0.02 eV and a dipole correction. Each gas is one molecule in a box, at the same cutoff. Structures were converged on r²SCAN+rVV10's own forces, to 0.03 eV/Å unless a doubt says otherwise, by our optimiser, in which a learned potential only chooses the next point. Each energy is then a single point with a search for lower electronic states, magnetic ones included. The values in HSE06-D3(BJ), rev-vdW-DF2 and RPBE are such single points on r²SCAN+rVV10's structures, and not those methods' own minima or saddles. RPBE has no dispersion term, so can put a state that dispersion binds, as it does a large adsorbed molecule, far too high.", "search": "Each changed surface was searched with the potential PET-MAD-S 1.6, learned from r²SCAN without spin, with D3(BJ) added, in 288 to 480 relaxations from random starts, short hot dynamics, ligands placed anew and hops of anions. That potential was shown Mg in place of Fe, and Zn for the reacting atom, and in a second search Fe itself there, for low spin. The lowest forms were then annealed and ranked again by a second learned potential, for further starts. Only forms in which every ligand is whole and bonded to the reacting atom, and no other metal atom has moved by over 1.6 Å, were counted. Those counts include a deeper search, from new starts and with more moves of anions, for the surface without its Fe atom and 2 Cl. The vacancy was also searched without the limit on moves, which gained 0.1 eV at most. Molecules' shapes and spins were searched with the learned potential OrbMol-v2. DFT relaxed the lowest one or few of each, and its own lowest is given. A lower form may exist.", "crystal": "The bulk crystal is FeCl₂ in the space group C2/m, relaxed in r²SCAN+rVV10, with a 7×7×7 mesh of k-points. It starts as a ferromagnet, and its largest moment in μB ends at 3.7 in HSE06-D3(BJ), 3.6 in RPBE, 3.5 in rev-vdW-DF2 and 3.6 in r²SCAN+rVV10."}, "known_errors": ["This sort missed our check against the temperatures at which chlorosilanes and TiCl₄ begin to etch fluoride powders, which tests only an order. Over 17 cases, the energy of an atom's whole removal from one flat face in r²SCAN+rVV10 put 28 of 38 like pairs (74%) in the measured order, where the mark was 75% and chance gives 50%. Those cases rest on seven slabs, and no other ligand or sort of surface was tested.", "A search with twice the effort and another seed led DFT to a form of one of the changed surfaces over 0.1 eV lower in 11 of 46 repeated cases (by up to 1.33 eV). Those repeats were made without any deeper search. On halides, slabs with 1.5 to 2.1 times the atoms changed 12 cases' energies by 0.076 eV on average (2.1% of their mean size), and by at most 0.22. VASP, on the same structures and where it found the same total moments, changed 26 cases' energies by 0.035 eV on average (1.3% of their mean size), and by at most 0.18. A finer k-mesh changed 24 cases' energies by 0.007 eV on average (0.2% of their mean size), and by at most 0.08.", "With two or more ligands on the atom, one search alone can miss a far lower form. ", "Molecules and crystals passed our check of the changes between like cases, against measured or tabulated enthalpies, which include the vibrations that these energies lack. r²SCAN+rVV10's mean errors, with their shares of the enthalpies' mean size, were 0.17 eV (5%) for 19 sublimations of halides, 0.10 eV (9%) for 13 gaseous dimers and adducts, 0.31 eV (33%) for 9 gas reactions that each exchange two to four F for Cl (half of it from InF₃ alone) and 0.33 eV (35%) for 4 reactions that form gaseous acetylacetonates. In the first two groups its values mostly lie above the enthalpies. On r²SCAN+rVV10's structures the four shares were 4, 8, 50 and 52% in HSE06-D3(BJ); 11, 10, 39 and 46% in rev-vdW-DF2; 43, 42, 41 and 53% in RPBE; 4, 5, 35 and 24% in ωB97M-V.", "Energies are electronic ones, extrapolated to no smearing, with no zero-point, thermal or entropy terms and no spin–orbit coupling. They hold for this slab and coverage, and the slab's size wasn't varied for this case.", "These are differences between minima. No barrier was calculated, nor any decomposition of the ligands, and each gas is the one written molecule, though some would condense or form larger ones."], "doubts": ["Some of these results are doubtful; see the notes after them."], "values": [{"quantity": "energy to take up the last ligand from its acid", "definition": "[the starting surface] + H₂ → [the surface with 1 H on its Fe atom and 1 Cl fewer] + HCl", "eV": {"r²SCAN+rVV10": 1.72, "HSE06-D3(BJ)": 1.78, "rev-vdW-DF2": 1.45, "RPBE": 1.02}, "agreement": "The 3 methods with dispersion agree on the sign, and span 0.33 eV, or 19% of r²SCAN+rVV10's value. RPBE, without dispersion, has the same sign as r²SCAN+rVV10."}, {"quantity": "energy for the atom to leave with its ligands", "definition": "[the surface with 1 H on its Fe atom and 1 Cl fewer] → [the surface without its Fe atom and 2 Cl] + FeHCl", "eV": {"r²SCAN+rVV10": 2.46, "HSE06-D3(BJ)": 3.37, "rev-vdW-DF2": 1.81, "RPBE": 0.83}, "agreement": "The 3 methods with dispersion agree on the sign, and span 1.56 eV, or 63% of r²SCAN+rVV10's value. RPBE, without dispersion, has the same sign as r²SCAN+rVV10."}, {"quantity": "energy for the atom to leave as its plain halide", "definition": "[the starting surface] → [the surface without its Fe atom and 2 Cl] + FeCl₂", "eV": {"r²SCAN+rVV10": 2.41, "HSE06-D3(BJ)": 3.52, "rev-vdW-DF2": 1.51, "RPBE": 0.19}, "agreement": "The 3 methods with dispersion agree on the sign, and span 2.01 eV, or 83% of r²SCAN+rVV10's value. RPBE, without dispersion, has the same sign as r²SCAN+rVV10."}, {"quantity": "energy of the whole removal from this site", "definition": "[the starting surface] + H₂ → [the surface without its Fe atom and 2 Cl] + FeHCl + HCl", "eV": {"r²SCAN+rVV10": 4.18, "HSE06-D3(BJ)": 5.15, "rev-vdW-DF2": 3.26, "RPBE": 1.85}, "agreement": "The 3 methods with dispersion agree on the sign, and span 1.89 eV, or 45% of r²SCAN+rVV10's value. RPBE, without dispersion, has the same sign as r²SCAN+rVV10."}, {"quantity": "energy of the whole removal from the bulk crystal", "definition": "[one Fe atom's share of the bulk crystal] + H₂ → FeHCl + HCl", "eV": {"r²SCAN+rVV10": 3.93, "HSE06-D3(BJ)": 3.86, "rev-vdW-DF2": 3.62, "RPBE": 2.34}, "agreement": "The 3 methods with dispersion agree on the sign, and span 0.31 eV, or 8% of r²SCAN+rVV10's value. RPBE, without dispersion, has the same sign as r²SCAN+rVV10."}], "notes": ["With 1 H, 1 H lies under the surface, and no way there was calculated. So that state's energy isn't that of binding on top.", "In RPBE and rev-vdW-DF2 a slab has next to no gap where r²SCAN+rVV10 gives it one, so those values are less sure.", "HSE06-D3(BJ)'s values are less sure, since the program warned of the starting surface, the surface with 1 H on its Fe atom and 1 Cl fewer and the surface without its Fe atom and 2 Cl (dispersion reference change).", "D3's coefficients for Fe switch near these structures, by a step of about 0.16 eV for each such atom, so HSE06-D3(BJ)'s values, and any that build on them, are less sure."], "states": {"about": "All of these are r²SCAN+rVV10's, unless a key names another method. An atom's number is its place in the cell, and a bonded neighbour is any atom within about 1.3 times the sum of the covalent radii. Atoms' moments are Hirshfeld's. A slab's gap and edges are those of the whole thin slab at its k-points, surface states and underside included, so they aren't the material's own. Where a molecule has no bound empty level, its LUMO is a state of its box. The dipole is the whole cell's, and is positive where its positive end is on top. Numbers differ from state to state. Positions are those of the reacting atom, its ligands and their bonded neighbours, or of the atoms around a vacancy, with the vacuum along +z.", "each": [{"state": "the starting surface", "formula": "Fe₂₄Cl₄₈", "bonded_neighbours_Å": {"Fe22": "Cl62 2.31, Cl58 2.39, Cl61 2.39, Cl59 2.41, Cl60 2.60"}, "bonds_that_tie_it_to_the_surface_Å": {"Fe22": [2.31, 2.39, 2.39, 2.41, 2.6]}, "bader_charges_e": {"Fe22": 1.3}, "moments_muB": {"cell": 96.0, "Fe22": 3.62, "sizes on the other Fe": "3.60 to 3.62"}, "gap_eV": {"r²SCAN+rVV10": 0.73, "HSE06-D3(BJ)": 3.29}, "band_edges_from_the_vacuum_eV": {"r²SCAN+rVV10": {"highest_filled": -5.53, "lowest_empty": -4.8}, "HSE06-D3(BJ)": {"highest_filled": -7.01, "lowest_empty": -3.72}}, "dipole_e_Å": 0.0, "positions_Å": "Fe22 0.01 0.09 13.73; Cl58 -0.02 -0.10 11.35; Cl59 2.34 -0.48 13.88; Cl60 -0.56 -2.44 13.88; Cl61 0.69 2.32 14.27; Cl62 -2.22 0.36 14.27"}, {"state": "the surface with 1 H on its Fe atom and 1 Cl fewer", "formula": "Fe₂₄HCl₄₇", "other_starts_relaxed_by_dft_lie_higher_by_eV": [0.15, 0.15, 0.15, 1.22], "bonded_neighbours_Å": {"Fe22": "H72 1.81, Cl61 2.30, Cl58 2.38, Cl60 2.41, Cl59 2.63"}, "bonds_that_tie_it_to_the_surface_Å": {"Fe22": [2.3, 2.38, 2.41, 2.63]}, "ligands'_bonds_to_metal_atoms_Å": ["H: H72–Fe22 1.81"], "rise_from_its_starting_place_Å": -0.38, "bader_charges_e": {"Fe22": 1.25, "H72": -0.56}, "moments_muB": {"cell": 96.0, "Fe22": 3.63, "sizes on the other Fe": "3.59 to 3.63"}, "gap_eV": {"r²SCAN+rVV10": 0.75, "HSE06-D3(BJ)": 3.29}, "band_edges_from_the_vacuum_eV": {"r²SCAN+rVV10": {"highest_filled": -5.54, "lowest_empty": -4.8}, "HSE06-D3(BJ)": {"highest_filled": -7.01, "lowest_empty": -3.71}}, "dipole_e_Å": -0.02, "positions_Å": "Fe22 0.08 0.01 13.35; Cl58 2.35 -0.53 13.84; Cl59 -0.55 -2.49 13.85; Cl60 0.65 2.27 13.98; Cl61 -2.14 0.37 13.80; H72 0.34 -0.58 11.66"}, {"state": "H₂", "formula": "H₂", "bonded_neighbours_Å": {"H1": "H2 0.74"}, "bader_charges_e": {"H1": 0.0, "H2": 0.0}}, {"state": "HCl", "formula": "HCl", "bonded_neighbours_Å": {"H1": "Cl2 1.28"}, "bader_charges_e": {"H1": 0.29, "Cl2": -0.29}}, {"state": "the surface without its Fe atom and 2 Cl", "formula": "Fe₂₃Cl₄₆", "other_starts_relaxed_by_dft_lie_higher_by_eV": [0.99], "bonded_neighbours_Å": {"Cl57": "Fe23 2.36, Fe22 2.37", "Cl58": "Fe21 2.25, Fe22 2.45", "Cl59": "Fe14 2.23, Fe23 2.47", "Fe22": "Cl57 2.37, Cl58 2.45, Cl51 2.47, Cl47 2.47, Cl56 2.51, Cl45 2.57", "Fe23": "Cl57 2.36, Cl54 2.46, Cl51 2.47, Cl59 2.47, Cl43 2.53, Cl49 2.56", "Fe21": "Cl58 2.25, Cl63 2.27, Cl56 2.31, Cl55 2.32", "Fe14": "Cl59 2.23, Cl60 2.28, Cl43 2.31, Cl44 2.35"}, "moments_muB": {"cell": 92.0, "sizes on the other Fe": "3.52 to 3.66"}, "gap_eV": {"r²SCAN+rVV10": 0.65, "HSE06-D3(BJ)": 3.09}, "dipole_e_Å": 0.1, "positions_Å": "Fe14 1.84 9.20 13.54; Fe21 8.32 13.50 13.52; Fe22 7.15 11.31 11.53; Fe23 4.30 9.38 11.49; Cl57 4.81 11.68 11.45; Cl58 7.26 11.57 13.97; Cl59 4.03 9.35 13.95"}, {"state": "FeHCl", "formula": "FeHCl", "other_starts_relaxed_by_dft_lie_higher_by_eV": [0.0], "bonded_neighbours_Å": {"Fe1": "H2 1.60, Cl3 2.14"}, "bader_charges_e": {"Fe1": 1.08, "H2": -0.45, "Cl3": -0.64}, "moments_muB": {"molecule": 4.0, "Fe1": 3.84, "Cl3": 0.16}, "homo_lumo_gap_eV": {"r²SCAN+rVV10": 1.28, "HSE06-D3(BJ)": 3.84}, "positions_Å": "Fe1 7.92 7.84 7.72; H2 8.18 6.65 6.68; Cl3 7.47 9.40 9.11"}, {"state": "FeCl₂", "formula": "FeCl₂", "bonded_neighbours_Å": {"Fe1": "Cl2 2.11, Cl3 2.11"}, "bader_charges_e": {"Fe1": 1.21, "Cl3": -0.6}, "moments_muB": {"molecule": 4.0, "Fe1": 3.66, "Cl2": 0.17, "Cl3": 0.17}}]}, "notes_on_the_results": {"doubts": ["In the surface without its Fe atom and 2 Cl two Fe atoms are only 2.65 Å apart, against 3.41 at the start, so they may have bonded.", "Against the bulk crystal the vacancy costs 0.25 eV in r²SCAN+rVV10 but 1.29 in HSE06-D3(BJ), so its form may be peculiar to the former.", "The single point of the surface with 1 H on its Fe atom and 1 Cl fewer has a force of 0.43 eV/Å, where the run that made its structure had 0.02."]}, "run_times": ["r²SCAN+rVV10 relaxation in our DFT code, with the learned potential PET-MAD choosing the steps, 11 runs (69 to 72 atoms): 390 to 1,708 s each on 16 vCPUs (AMD EPYC).", "r²SCAN+rVV10 single point in our DFT code, with a search for lower electronic states, 11 runs (69 to 72 atoms): 267 to 563 s each on 16 vCPUs (AMD EPYC).", "search for low forms with the learned potential PET-MAD and D3(BJ), 6 runs (69 to 72 atoms): 476 to 1,119 s each on 16 vCPUs (AMD EPYC, Intel Xeon).", "search for low forms with the learned potential PET-MAD and D3(BJ) (72 atoms): 801 s on 32 vCPUs (Intel Xeon).", "rev-vdW-DF2 single point in our DFT code, with a search for lower electronic states, 4 runs (69 to 72 atoms): 114 to 154 s each on 16 vCPUs (AMD EPYC).", "RPBE single point in our DFT code, with a search for lower electronic states, 4 runs (69 to 72 atoms): 156 to 269 s each on 16 vCPUs (AMD EPYC).", "HSE06-D3(BJ) single point in our DFT code, with a search for lower electronic states, 4 runs (69 to 72 atoms): 55 to 73 s each on one H200.", "anneals by molecular dynamics, and relaxations with a learned potential, and not DFT, 3 runs (69 to 72 atoms): 86 to 119 s each on one shared H100.", "search for a molecule's low forms with the learned potential OrbMol-v2, 4 runs (2 to 3 atoms): 9 to 28 s each on 8 vCPUs (AMD EPYC).", "r²SCAN+rVV10 relaxation of a molecule in our DFT code, with the learned potential OrbMol-v2 choosing the steps, 5 runs (2 to 3 atoms): 10 to 385 s each on 16 vCPUs (AMD EPYC).", "r²SCAN+rVV10 single point of a molecule in our DFT code, with a search for lower electronic states, 5 runs (2 to 3 atoms): 37 to 239 s each on 8 vCPUs (AMD EPYC).", "rev-vdW-DF2 single point of a molecule in our DFT code, with a search for lower electronic states, 4 runs (2 to 3 atoms): 16 to 40 s each on 8 vCPUs (AMD EPYC).", "RPBE single point of a molecule in our DFT code, with a search for lower electronic states, 4 runs (2 to 3 atoms): 8 to 25 s each on 8 vCPUs (AMD EPYC).", "HSE06-D3(BJ) single point of a molecule in our DFT code, with a search for lower electronic states, 2 runs (2 atoms): 17 to 20 s each on 8 vCPUs (AMD EPYC).", "ωB97M-V single point of a molecule in our DFT code, with a search for lower electronic states, 2 runs (2 atoms): 60 to 71 s each on 8 vCPUs (AMD EPYC).", "HSE06-D3(BJ) single point of a molecule in our DFT code, with a search for lower electronic states, 2 runs (3 atoms): 13 s each on one H200.", "ωB97M-V single point of a molecule in our DFT code, with a search for lower electronic states (3 atoms): 227 s on one H200.", "ωB97M-V single point of a molecule in our DFT code, with a search for lower electronic states (3 atoms): 23 s on one H100.", "r²SCAN+rVV10 single point of the bulk crystal in our DFT code, with a search for lower electronic states (3 atoms): 26 s on 16 vCPUs (AMD EPYC).", "rev-vdW-DF2 single point of the bulk crystal in our DFT code, with a search for lower electronic states (3 atoms): 12 s on 16 vCPUs (AMD EPYC).", "RPBE single point of the bulk crystal in our DFT code, with a search for lower electronic states (3 atoms): 18 s on 16 vCPUs (AMD EPYC).", "HSE06-D3(BJ) single point of the bulk crystal in our DFT code, with a search for lower electronic states (3 atoms): 410 s on 16 vCPUs (AMD EPYC)."]}